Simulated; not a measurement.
{"formula": "La2(C4O4)(SO4)2·4H2O", "space_group": "P2_1/c", "property": "electric field gradients and quadrupole couplings", "method": {"name": "r²SCAN+rVV10", "program": "dft", "known_error": "In our tests on 74 crystals, 83 quadrupole couplings of various elements lay typically 10% from the measured ones, and within 25% four times in five, though small ones can be far off."}, "notes": ["The gradients are for atoms at rest. Vzz is the tensor's principal value of largest size. A coupling is the size of eQVzz/h, for the isotope's tabulated quadrupole moment Q (Stone, IAEA, INDC(NDS)-0833, 2021). A site's number counts its element's sites in the structure's order.", "Our tests had no ²H. Where water or a CH₃, NH₃ or NH₄ group turns, a measured coupling is an average, and can be far smaller.", "The remaining notes are on the crystal's structure and ground state.", "The gap in r²SCAN+rVV10 is typically 20 to 30% too narrow, by our tests."], "caution": "Some of these results are doubtful; see the notes after them.", "values": {"sites": {"La": {"Vzz_1e21_V_per_m2": 8.28, "asymmetry": 0.22, "Vzz_axis": "at 69° to its shortest bond (to O)", "isotope": "139La", "quadrupole_coupling_size_MHz": 41.2, "highest_NQR_line_MHz": 8.79}, "H1": {"Vzz_1e21_V_per_m2": 3.75, "asymmetry": 0.13, "isotope": "2H", "quadrupole_coupling_size_MHz": 0.259, "highest_NQR_line_MHz": 0.203}, "H2": {"Vzz_1e21_V_per_m2": 3.87, "asymmetry": 0.12, "isotope": "2H", "quadrupole_coupling_size_MHz": 0.267, "highest_NQR_line_MHz": 0.209}, "H3": {"Vzz_1e21_V_per_m2": 3.5, "asymmetry": 0.12, "isotope": "2H", "quadrupole_coupling_size_MHz": 0.242, "highest_NQR_line_MHz": 0.188}, "H4": {"Vzz_1e21_V_per_m2": 4.05, "asymmetry": 0.11, "isotope": "2H", "quadrupole_coupling_size_MHz": 0.28, "highest_NQR_line_MHz": 0.218}, "C1": {"Vzz_1e21_V_per_m2": 3.7, "asymmetry": 0.58}, "C2": {"Vzz_1e21_V_per_m2": 3.65, "asymmetry": 0.49}, "S": {"Vzz_1e21_V_per_m2": 1.46, "asymmetry": 0.23, "isotope": "33S", "quadrupole_coupling_size_MHz": 2.45, "highest_NQR_line_MHz": 1.23}, "O1": {"Vzz_1e21_V_per_m2": -14.7, "asymmetry": 0.74, "isotope": "17O", "quadrupole_coupling_size_MHz": 9.11, "highest_NQR_line_MHz": 2.52}, "O2": {"Vzz_1e21_V_per_m2": 13.4, "asymmetry": 0.21, "isotope": "17O", "quadrupole_coupling_size_MHz": 8.32, "highest_NQR_line_MHz": 2.48}, "O3": {"Vzz_1e21_V_per_m2": 13.5, "asymmetry": 0.04, "isotope": "17O", "quadrupole_coupling_size_MHz": 8.35, "highest_NQR_line_MHz": 2.5}, "O4": {"Vzz_1e21_V_per_m2": -12.6, "asymmetry": 0.67, "isotope": "17O", "quadrupole_coupling_size_MHz": 7.81, "highest_NQR_line_MHz": 2.18}, "O5": {"Vzz_1e21_V_per_m2": 12.9, "asymmetry": 0.12, "isotope": "17O", "quadrupole_coupling_size_MHz": 8.0, "highest_NQR_line_MHz": 2.39}, "O6": {"Vzz_1e21_V_per_m2": -13.6, "asymmetry": 0.84, "isotope": "17O", "quadrupole_coupling_size_MHz": 8.41, "highest_NQR_line_MHz": 2.28}, "O7": {"Vzz_1e21_V_per_m2": -13.0, "asymmetry": 0.59, "isotope": "17O", "quadrupole_coupling_size_MHz": 8.07, "highest_NQR_line_MHz": 2.29}, "O8": {"Vzz_1e21_V_per_m2": 13.5, "asymmetry": 0.12, "isotope": "17O", "quadrupole_coupling_size_MHz": 8.35, "highest_NQR_line_MHz": 2.5}}}, "structure": {"cell": {"a": 6.496, "b": 10.899, "c": 10.789, "beta": 117.92}, "sites": [["La", "4e", 0.0602, 0.1583, 0.3921], ["H", "4e", 0.0555, 0.5214, 0.6607], ["H", "4e", 0.1363, 0.1037, 0.1285], ["H", "4e", 0.3036, 0.1006, 0.7011], ["H", "4e", 0.4586, 0.2091, 0.7031], ["C", "4e", 0.3623, 0.0566, 0.9834], ["C", "4e", 0.4184, 0.5238, 0.3948], ["S", "4e", 0.2729, 0.6762, 0.9625], ["O", "4e", 0.1252, 0.0572, 0.2021], ["O", "4e", 0.1433, 0.5634, 0.9668], ["O", "4e", 0.1953, 0.7107, 0.8152], ["O", "4e", 0.1911, 0.1231, 0.9618], ["O", "4e", 0.2137, 0.7283, 0.5382], ["O", "4e", 0.2971, 0.1844, 0.6667], ["O", "4e", 0.3204, 0.5492, 0.267], ["O", "4e", 0.4766, 0.1523, 0.467]], "relaxed_in": "r²SCAN+rVV10", "starting_structure": "a measured one from the Crystallography Open Database"}, "ground_state": {"method": "r²SCAN+rVV10", "program": "dft", "energy_above_hull_meV_per_atom": 90, "magnetic_order": "none"}, "notes_on_the_results": {"notes": ["Where the asymmetry is near 1, Vzz's sign and axis say little."]}, "run_times": {"this_property": ["r²SCAN+rVV10 single point with electric field gradients (64 atoms, 60 k-points): 28 s on 16 vCPUs (AMD EPYC)."]}}